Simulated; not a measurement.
{"formula": "C10H8Hg2N6S4", "space_group": "C2/c", "property": "refractive index and optical absorption", "method": {"name": "r²SCAN+rVV10 by independent particles, moved to HSE06's gap, without excitons, local fields, phonons or spin–orbit coupling", "program": "dft", "known_error": "In our tests on 54 crystals with direct gaps over 1.2 eV, it missed the refractive index measured below the gap by 3% on average, while Abbe numbers were about a quarter too high, and absorption near the edge was often only half the measured."}, "notes": ["Local fields would lower the index and the absorption most for light polarised perpendicular to its layers. In our tests on four layered semiconductors, that index less the one within the layers was 0.2 to 0.6 too high, so a large birefringence may be half the real one, and a small one many times too small or of the wrong sign. If p, d or f levels of Hg form a band edge, spin–orbit coupling mixes them, which can brighten a weak or forbidden transition, though not one that parity forbids, and can shrink the spread between polarisations.", "The onsets share the error of HSE06's gap. In our tests on 150 semiconductors to which it gave 1 to 4 eV, HSE06 missed the measured gap by 0.3 eV on average, and was up to about 1 eV too narrow in ionic ones.", "The remaining notes are on the crystal's structure and ground state.", "The gap in r²SCAN+rVV10 is typically 20 to 30% too narrow, by our tests."], "structure": {"cell": {"a": 15.035, "b": 10.894, "c": 11.133, "beta": 114.55}, "sites": [["Hg", "8f", 0.2395, 0.0893, 0.1021], ["C", "8f", 0.0598, 0.1637, 0.4542], ["C", "8f", 0.1259, 0.4676, 0.1249], ["C", "8f", 0.1342, 0.0519, 0.7999], ["C", "8f", 0.1596, 0.2077, 0.4801], ["C", "8f", 0.1745, 0.3234, 0.4384], ["N", "8f", 0.1356, 0.3835, 0.0664], ["N", "8f", 0.143, 0.0245, 0.2322], ["N", "8f", 0.2374, 0.1353, 0.5425], ["H", "8f", 0.0104, 0.2403, 0.4433], ["H", "8f", 0.0296, 0.1107, 0.3628], ["H", "8f", 0.0608, 0.1041, 0.5333], ["H", "8f", 0.113, 0.3845, 0.3883], ["S", "8f", 0.1069, 0.4117, 0.7026], ["S", "8f", 0.116, 0.1602, 0.8919]], "relaxed_in": "r²SCAN+rVV10", "starting_structure": "a measured one from the Crystallography Open Database"}, "values": {"refractive_index_at_long_wavelengths": 1.93, "electronic_permittivity": 3.72, "refractive_index_at_589_nm": 1.99, "refractive_index_at_589_nm_by_polarisation": {"at 12° from a": 1.89, "along b": 2.0, "at 37° from c": 2.08}, "birefringence_at_long_wavelengths": 0.157, "birefringence_at_589_nm": 0.189, "abbe_number": 20, "onset_of_direct_absorption_at_1_per_μm_eV": 4.01, "onset_above_band_gap_eV": 0.11, "onset_of_direct_absorption_at_10_per_μm_eV": 4.16, "direct_absorption_at_589_nm_per_μm": 0, "efficiency_of_an_ideal_solar_cell_0.5_μm_thick_by_direct_absorption_percent": 0.0}, "ground_state": {"method": "r²SCAN+rVV10", "program": "dft", "energy_above_hull_meV_per_atom": 285, "magnetic_order": "none"}, "notes_on_the_results": {"notes": ["Every transition is moved up by 0.86 eV, which makes the least direct gap 3.90 eV, as in HSE06. That is also its band gap.", "The transition across r²SCAN+rVV10's least direct gap, at Γ, is weak: its Kane energy 2|p|²/m is 0.15 eV, as a mean over polarisations. That is summed over the 2 transitions within about 0.03 eV of the lowest. The first transition at that point whose mean Kane energy is 1 eV or more lies 0.74 eV higher.", "Some polarisation reaches 1 per μm at 3.97 eV, and at 4.07 eV all of them do, a spread of 0.10 eV. The first polarisation lies perpendicular to the bc plane and the last along b, 90° apart.", "Up to 11 eV, the mean ε₂, smoothed by 0.1 eV, has peaks of 4.7 at 5.0 eV, 4.9 at 6.9 eV and 3.8 at 8.0 eV."]}, "run_times": {"this_property": ["HSE06 single point with band energies (60 atoms, 9 k-points, bands at 5 k-points): 35 s on 32 vCPUs (AMD EPYC).", "r²SCAN+rVV10 single point with independent-particle optics (60 atoms, 24 k-points, 12-point k-mesh for the optics, 319 bands, k·p interpolation between the k-points): 51 s on 16 vCPUs (AMD EPYC).", "r²SCAN+rVV10 single point with independent-particle optics (60 atoms, 24 k-points, 1 k-point for the optics, 93 empty bands): 51 s on 16 vCPUs (AMD EPYC).", "Together these used 46 vCPU-minutes."]}}